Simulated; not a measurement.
{"material": "amorphous B₂Hf₂O₇ on 4H-SiC", "family": "amorphous insulators on GaN and silicon carbide", "design": {"channel": "4H-SiC", "host": "Hf", "guest": "B", "share": 0.5, "nitrogen": 0}, "what": "one periodic stack of amorphous B₂Hf₂O₇ and 4H-SiC(0001), with two interfaces", "formula": "Hf18B18C120H24O75Si120", "method": "Quenched from the melt with the learned potential PET-MAD, and partly relaxed in r²SCAN with the channel's inner planes held. The barriers use this stack's line-up, HSE06 edges for the channel, and dielectric-dependent PBE0 edges for the vibrating glass. The channel is two mirrored halves, whose backs are capped with hydrogen and face each other across a gap.", "check_against_measurements": {"summary": "Barriers for holes were compared with 18 photoemission values from three groups, mostly of simple oxides on GaN. A change of insulator within one group's values was 0.63 eV off, against 1.03 eV for predicting no change, but among the metal oxides alone it was hardly better than predicting no change. Barriers for electrons failed the same check (1.6 eV off, no better than no change), and oxynitrides, the interface's own dipole and the other properties are unchecked.", "properties": {"barrier for holes": {"bar": "missed, with an error in a change of 0.63 eV, where 0.5 was allowed and predicting no change gives 1.03", "least_change_taken_as_resolved": "0.65 eV"}}, "failed": {"barrier for electrons": "an error in a change of 1.63 eV, against a bar of 0.50 and 1.60 for predicting no change"}}, "known_limit": "Against 12 measured cases on GaN and SiC, ten of this method's conduction edges were within about 0.8 eV, as often high as low. MgO's was about 3 eV too low, and that of an oxide of Al and Ti 1.5 eV too high. So a change in the barrier for electrons between insulators was no better than predicting none.", "caveats": ["By our own rule, a cell is partly crystallised if its cations' strongest Bragg peak is over half a perfect crystal's. Glassy ones have 0.15 to 0.4 of it, and some lie between.", "The hybrid's gaps of these glasses can miss those of real films by about 2 eV either way. Silica's is 9.9 eV against a measured 8.9 (Afanas'ev and Stesmans, 2000), and MgO's barriers on GaN are 2.3 eV for holes and 0.1 for electrons, against a measured 1.2 and 2.8 (Supardan and colleagues, 2019)."], "against_photoemission": "This very pair wasn't compared. In the check's Al₂Hf₂O₇ on 4H-SiC, the insulator's conduction edge over the channel's valence edge is 0.24 eV below one group's measured value, and the barrier for holes is 1.01 eV above one group's measured value. In the check's HfO₂ on 4H-SiC, the insulator's conduction edge over the channel's valence edge is 0.23 eV above one group's measured value, and the barrier for holes is 0.57 eV above one group's measured value. This design may miss by another amount.", "quench_ps": 13.8, "partly_crystallised": false, "strongest_bragg_peak_of_the_cations": 0.279, "barriers_ev": {"electrons": 1.464, "holes": 2.722}, "r2scan_gap_at_one_k_point_ev": 3.01, "largest_force_left_ev_angstrom": 0.098, "structure_from_learned_potential": {"lattice_angstrom": [[9.228, 5.328, 0.0], [-9.228, 5.328, 0.0], [0.0, 0.0, 43.46]], "sites_fractional": [["Si", 0.9973, 0.5091, 0.6293], ["Si", 0.1692, 0.8348, 0.6319], ["Si", 0.0028, 0.0042, 0.6306], ["Si", 0.1626, 0.3365, 0.6322], ["Si", 0.3305, 0.6654, 0.6307], ["Si", 0.3367, 0.1744, 0.6307], ["Si", 0.4979, 0.4979, 0.6301], ["Si", 0.672, 0.8401, 0.6329], ["Si", 0.4988, 0.9996, 0.6328], ["Si", 0.6681, 0.333, 0.6273], ["Si", 0.832, 0.6672, 0.63], ["Si", 0.8285, 0.1704, 0.6291], ["C", 0.1666, 0.6692, 0.6153], ["C", 0.334, 0.0037, 0.6178], ["C", 0.1682, 0.1723, 0.6168], ["C", 0.3312, 0.499, 0.6166], ["C", 0.5007, 0.834, 0.6179], ["C", 0.5025, 0.3357, 0.6148], ["C", 0.6655, 0.6692, 0.6177], ["C", 0.8354, 0.0057, 0.6163], ["C", 0.662, 0.1637, 0.6147], ["C", 0.8314, 0.5026, 0.6144], ["C", 0.0008, 0.835, 0.6169], ["C", 0.9978, 0.3388, 0.6171], ["Si", 0.1667, 0.6673, 0.5724], ["Si", 0.3335, 0.0005, 0.5735], ["Si", 0.167, 0.168, 0.5731], ["Si", 0.3326, 0.4994, 0.573], ["Si", 0.5004, 0.8337, 0.5736], ["Si", 0.5002, 0.3335, 0.572], ["Si", 0.6663, 0.6674, 0.5733], ["Si", 0.8334, 0.0008, 0.5729], ["Si", 0.6651, 0.165, 0.572], ["Si", 0.8332, 0.5008, 0.5717], ["Si", 0.0005, 0.8336, 0.5731], ["Si", 0.0, 0.3344, 0.5729], ["C", 0.1667, 0.5, 0.5583], ["C", 0.3333, 0.8333, 0.5583], ["C", 0.1667, 1.0, 0.5583], ["C", 0.3333, 0.3333, 0.5583], ["C", 0.5, 0.6667, 0.5583], ["C", 0.5, 0.1667, 0.5583], ["C", 0.6667, 0.5, 0.5583], ["C", 0.8333, 0.8333, 0.5583], ["C", 0.6667, 1.0, 0.5583], ["C", 0.8333, 0.3333, 0.5583], ["C", 0.0, 0.6667, 0.5583], ["C", 0.0, 0.1667, 0.5583], ["Si", 0.1667, 0.5, 0.5147], ["Si", 0.3333, 0.8333, 0.5147], ["Si", 0.1667, 1.0, 0.5147], ["Si", 0.3333, 0.3333, 0.5147], ["Si", 0.5, 0.6667, 0.5147], ["Si", 0.5, 0.1667, 0.5147], ["Si", 0.6667, 0.5, 0.5147], ["Si", 0.8333, 0.8333, 0.5147], ["Si", 0.6667, 1.0, 0.5147], ["Si", 0.8333, 0.3333, 0.5147], ["Si", 0.0, 0.6667, 0.5147], ["Si", 0.0, 0.1667, 0.5147], ["C", 0.1667, 0.6667, 0.5002], ["C", 0.3333, 0.0, 0.5002], ["C", 0.1667, 0.1667, 0.5002], ["C", 0.3333, 0.5, 0.5002], ["C", 0.5, 0.8333, 0.5002], ["C", 0.5, 0.3333, 0.5002], ["C", 0.6667, 0.6667, 0.5002], ["C", 0.8333, 0.0, 0.5002], ["C", 0.6667, 0.1667, 0.5002], ["C", 0.8333, 0.5, 0.5002], ["C", 0.0, 0.8333, 0.5002], ["C", 0.0, 0.3333, 0.5002], ["Si", 0.1667, 0.6667, 0.4567], ["Si", 0.3333, 0.0, 0.4567], ["Si", 0.1667, 0.1667, 0.4567], ["Si", 0.3333, 0.5, 0.4567], ["Si", 0.5, 0.8333, 0.4567], ["Si", 0.5, 0.3333, 0.4567], ["Si", 0.6667, 0.6667, 0.4567], ["Si", 0.8333, 0.0, 0.4567], ["Si", 0.6667, 0.1667, 0.4567], ["Si", 0.8333, 0.5, 0.4567], ["Si", 0.0, 0.8333, 0.4567], ["Si", 0.0, 0.3333, 0.4567], ["C", 1.0, 0.5, 0.4424], ["C", 0.1667, 0.8333, 0.4424], ["C", 0.0, 0.0, 0.4424], ["C", 0.1667, 0.3333, 0.4424], ["C", 0.3333, 0.6667, 0.4424], ["C", 0.3333, 0.1667, 0.4424], ["C", 0.5, 0.5, 0.4424], ["C", 0.6667, 0.8333, 0.4424], ["C", 0.5, 1.0, 0.4424], ["C", 0.6667, 0.3333, 0.4424], ["C", 0.8333, 0.6667, 0.4424], ["C", 0.8333, 0.1667, 0.4424], ["Si", 1.0, 0.5, 0.3988], ["Si", 0.1667, 0.8333, 0.3988], ["Si", 0.0, 0.0, 0.3988], ["Si", 0.1667, 0.3333, 0.3988], ["Si", 0.3333, 0.6667, 0.3988], ["Si", 0.3333, 0.1667, 0.3988], ["Si", 0.5, 0.5, 0.3988], ["Si", 0.6667, 0.8333, 0.3988], ["Si", 0.5, 1.0, 0.3988], ["Si", 0.6667, 0.3333, 0.3988], ["Si", 0.8333, 0.6667, 0.3988], ["Si", 0.8333, 0.1667, 0.3988], ["C", 0.1667, 0.6667, 0.3843], ["C", 0.3333, 0.0, 0.3843], ["C", 0.1667, 0.1667, 0.3843], ["C", 0.3333, 0.5, 0.3843], ["C", 0.5, 0.8333, 0.3843], ["C", 0.5, 0.3333, 0.3843], ["C", 0.6667, 0.6667, 0.3843], ["C", 0.8333, 0.0, 0.3843], ["C", 0.6667, 0.1667, 0.3843], ["C", 0.8333, 0.5, 0.3843], ["C", 0.0, 0.8333, 0.3843], ["C", 0.0, 0.3333, 0.3843], ["H", 0.1667, 0.6667, 0.3597], ["H", 0.3333, 0.0, 0.3597], ["H", 0.1667, 0.1667, 0.3597], ["H", 0.3333, 0.5, 0.3597], ["H", 0.5, 0.8333, 0.3597], ["H", 0.5, 0.3333, 0.3597], ["H", 0.6667, 0.6667, 0.3597], ["H", 0.8333, 0.0, 0.3597], ["H", 0.6667, 0.1667, 0.3597], ["H", 0.8333, 0.5, 0.3597], ["H", 0.0, 0.8333, 0.3597], ["H", 0.0, 0.3333, 0.3597], ["Si", 0.001, 0.5021, 0.9992], ["Si", 0.1634, 0.8311, 0.001], ["Si", 0.9959, 0.9964, 0.9991], ["Si", 0.164, 0.3302, 0.9999], ["Si", 0.3258, 0.6588, 0.9983], ["Si", 0.3331, 0.162, 0.0009], ["Si", 0.4981, 0.4998, 0.0006], ["Si", 0.6641, 0.8309, 0.9997], ["Si", 0.4939, 0.9992, 0.0007], ["Si", 0.6697, 0.3298, 0.0], ["Si", 0.8281, 0.6613, 0.0007], ["Si", 0.8308, 0.1687, 0.0016], ["C", 0.1663, 0.6658, 0.0149], ["C", 0.3294, 0.9967, 0.016], ["C", 0.1648, 0.1631, 0.0135], ["C", 0.3308, 0.4972, 0.0145], ["C", 0.4948, 0.83, 0.0124], ["C", 0.5015, 0.3326, 0.0133], ["C", 0.6636, 0.6651, 0.0154], ["C", 0.8314, 1.0, 0.0137], ["C", 0.6625, 0.1628, 0.0157], ["C", 0.8325, 0.4971, 0.0145], ["C", 0.9958, 0.8308, 0.0141], ["C", 0.9997, 0.3337, 0.0144], ["Si", 0.1669, 0.6664, 0.0579], ["Si", 0.3326, 0.9993, 0.0586], ["Si", 0.1661, 0.1658, 0.0576], ["Si", 0.3329, 0.5, 0.0578], ["Si", 0.4986, 0.8324, 0.0571], ["Si", 0.5008, 0.3336, 0.0576], ["Si", 0.666, 0.6664, 0.0582], ["Si", 0.8331, 0.9998, 0.0577], ["Si", 0.6658, 0.1661, 0.0585], ["Si", 0.8333, 0.4994, 0.0578], ["Si", 0.9992, 0.833, 0.0577], ["Si", 0.0003, 0.3339, 0.0578], ["C", 0.1667, 0.5, 0.0723], ["C", 0.3333, 0.8333, 0.0723], ["C", 0.1667, 1.0, 0.0723], ["C", 0.3333, 0.3333, 0.0723], ["C", 0.5, 0.6667, 0.0723], ["C", 0.5, 0.1667, 0.0723], ["C", 0.6667, 0.5, 0.0723], ["C", 0.8333, 0.8333, 0.0723], ["C", 0.6667, 1.0, 0.0723], ["C", 0.8333, 0.3333, 0.0723], ["C", 0.0, 0.6667, 0.0723], ["C", 0.0, 0.1667, 0.0723], ["Si", 0.1667, 0.5, 0.1159], ["Si", 0.3333, 0.8333, 0.1159], ["Si", 0.1667, 1.0, 0.1159], ["Si", 0.3333, 0.3333, 0.1159], ["Si", 0.5, 0.6667, 0.1159], ["Si", 0.5, 0.1667, 0.1159], ["Si", 0.6667, 0.5, 0.1159], ["Si", 0.8333, 0.8333, 0.1159], ["Si", 0.6667, 1.0, 0.1159], ["Si", 0.8333, 0.3333, 0.1159], ["Si", 0.0, 0.6667, 0.1159], ["Si", 0.0, 0.1667, 0.1159], ["C", 0.1667, 0.6667, 0.1304], ["C", 0.3333, 0.0, 0.1304], ["C", 0.1667, 0.1667, 0.1304], ["C", 0.3333, 0.5, 0.1304], ["C", 0.5, 0.8333, 0.1304], ["C", 0.5, 0.3333, 0.1304], ["C", 0.6667, 0.6667, 0.1304], ["C", 0.8333, 0.0, 0.1304], ["C", 0.6667, 0.1667, 0.1304], ["C", 0.8333, 0.5, 0.1304], ["C", 0.0, 0.8333, 0.1304], ["C", 0.0, 0.3333, 0.1304], ["Si", 0.1667, 0.6667, 0.1738], ["Si", 0.3333, 0.0, 0.1738], ["Si", 0.1667, 0.1667, 0.1738], ["Si", 0.3333, 0.5, 0.1738], ["Si", 0.5, 0.8333, 0.1738], ["Si", 0.5, 0.3333, 0.1738], ["Si", 0.6667, 0.6667, 0.1738], ["Si", 0.8333, 0.0, 0.1738], ["Si", 0.6667, 0.1667, 0.1738], ["Si", 0.8333, 0.5, 0.1738], ["Si", 0.0, 0.8333, 0.1738], ["Si", 0.0, 0.3333, 0.1738], ["C", 1.0, 0.5, 0.1882], ["C", 0.1667, 0.8333, 0.1882], ["C", 0.0, 0.0, 0.1882], ["C", 0.1667, 0.3333, 0.1882], ["C", 0.3333, 0.6667, 0.1882], ["C", 0.3333, 0.1667, 0.1882], ["C", 0.5, 0.5, 0.1882], ["C", 0.6667, 0.8333, 0.1882], ["C", 0.5, 1.0, 0.1882], ["C", 0.6667, 0.3333, 0.1882], ["C", 0.8333, 0.6667, 0.1882], ["C", 0.8333, 0.1667, 0.1882], ["Si", 1.0, 0.5, 0.2317], ["Si", 0.1667, 0.8333, 0.2317], ["Si", 0.0, 0.0, 0.2317], ["Si", 0.1667, 0.3333, 0.2317], ["Si", 0.3333, 0.6667, 0.2317], ["Si", 0.3333, 0.1667, 0.2317], ["Si", 0.5, 0.5, 0.2317], ["Si", 0.6667, 0.8333, 0.2317], ["Si", 0.5, 1.0, 0.2317], ["Si", 0.6667, 0.3333, 0.2317], ["Si", 0.8333, 0.6667, 0.2317], ["Si", 0.8333, 0.1667, 0.2317], ["C", 0.1667, 0.6667, 0.2463], ["C", 0.3333, 0.0, 0.2463], ["C", 0.1667, 0.1667, 0.2463], ["C", 0.3333, 0.5, 0.2463], ["C", 0.5, 0.8333, 0.2463], ["C", 0.5, 0.3333, 0.2463], ["C", 0.6667, 0.6667, 0.2463], ["C", 0.8333, 0.0, 0.2463], ["C", 0.6667, 0.1667, 0.2463], ["C", 0.8333, 0.5, 0.2463], ["C", 0.0, 0.8333, 0.2463], ["C", 0.0, 0.3333, 0.2463], ["H", 0.1667, 0.6667, 0.2709], ["H", 0.3333, 0.0, 0.2709], ["H", 0.1667, 0.1667, 0.2709], ["H", 0.3333, 0.5, 0.2709], ["H", 0.5, 0.8333, 0.2709], ["H", 0.5, 0.3333, 0.2709], ["H", 0.6667, 0.6667, 0.2709], ["H", 0.8333, 0.0, 0.2709], ["H", 0.6667, 0.1667, 0.2709], ["H", 0.8333, 0.5, 0.2709], ["H", 0.0, 0.8333, 0.2709], ["H", 0.0, 0.3333, 0.2709], ["B", 0.4278, 0.6738, 0.7857], ["O", 0.0075, 0.0113, 0.6676], ["O", 0.2956, 0.0917, 0.7828], ["O", 0.3574, 0.2069, 0.6679], ["O", 0.8226, 0.1874, 0.964], ["B", 0.0864, 0.3374, 0.698], ["Hf", 0.5153, 0.9883, 0.8998], ["O", 0.6493, 0.4993, 0.9066], ["O", 0.2245, 0.5469, 0.8366], ["O", 0.0313, 0.4964, 0.9025], ["O", 0.6836, 0.3112, 0.9621], ["O", 0.6779, 0.5155, 0.8174], ["Hf", 0.1085, 0.8619, 0.8513], ["O", 0.0558, 0.7229, 0.8939], ["O", 0.3413, 0.7316, 0.7869], ["O", 0.4942, 0.3313, 0.7756], ["Hf", 0.9609, 0.7429, 0.7562], ["O", 0.798, 0.9824, 0.8257], ["O", 0.3391, 0.8157, 0.9116], ["O", 0.4317, 0.08, 0.741], ["O", 0.8978, 0.8891, 0.734], ["O", 0.3572, 0.7935, 0.7242], ["O", 0.6851, 0.3242, 0.665], ["O", 0.1705, 0.3324, 0.9624], ["O", 0.515, 0.0528, 0.8577], ["B", 0.4442, 0.3395, 0.6819], ["O", 0.1707, 0.8975, 0.7481], ["O", 0.7412, 0.214, 0.9168], ["O", 0.9325, 0.084, 0.9158], ["O", 0.7318, 0.5369, 0.7489], ["O", 0.8089, 0.182, 0.6674], ["B", 0.3066, 0.6823, 0.8511], ["Hf", 0.866, 0.9897, 0.6996], ["Hf", 0.6151, 0.3215, 0.7397], ["O", 0.5638, 0.7361, 0.7733], ["B", 0.4248, 0.2052, 0.7926], ["O", 0.391, 0.537, 0.7982], ["Hf", 0.318, 0.462, 0.9323], ["O", 0.9294, 0.1444, 0.771], ["O", 0.4428, 0.1135, 0.9179], ["B", 0.9864, 0.5773, 0.8854], ["O", 0.5091, 0.0037, 0.6706], ["B", 0.7238, 0.1654, 0.788], ["O", 0.4377, 0.7352, 0.8629], ["O", 0.3474, 0.1503, 0.9637], ["B", 0.5457, 0.7379, 0.8832], ["O", 0.8074, 0.6485, 0.9637], ["O", 0.993, 0.2138, 0.7138], ["B", 0.2465, 0.4478, 0.8142], ["B", 0.2944, 0.018, 0.7562], ["B", 0.4399, 0.1023, 0.8422], ["O", 0.4839, 0.02, 0.9629], ["B", 0.9293, 0.9757, 0.9331], ["O", 0.7697, 0.285, 0.7679], ["Hf", 0.2555, 0.2405, 0.8674], ["O", 0.7883, 0.2054, 0.8171], ["O", 0.4968, 0.1911, 0.817], ["O", 0.0114, 0.5188, 0.9623], ["O", 0.0713, 0.0395, 0.8674], ["B", 0.9277, 0.6166, 0.6825], ["O", 0.4874, 0.4699, 0.6673], ["Hf", 0.525, 0.9795, 0.7161], ["Hf", 0.6776, 0.6751, 0.9357], ["Hf", 0.1434, 0.6401, 0.8025], ["O", 0.234, 0.7586, 0.847], ["Hf", 0.7729, 0.9375, 0.7709], ["O", 0.8937, 0.7798, 0.854], ["O", 0.3028, 0.6332, 0.96], ["O", 0.3851, 0.331, 0.9117], ["O", 0.1782, 0.8206, 0.6689], ["O", 0.7015, 0.8616, 0.6697], ["Hf", 0.9859, 0.3399, 0.7567], ["O", 0.4905, 0.3436, 0.7108], ["O", 0.9847, 0.5343, 0.6675], ["O", 0.1652, 0.8309, 0.9635], ["O", 0.6957, 0.9596, 0.7275], ["O", 0.9879, 0.9937, 0.9614], ["O", 0.6441, 0.8948, 0.8936], ["O", 0.1316, 0.4283, 0.7913], ["Hf", 0.1921, 0.6789, 0.6985], ["O", 0.8769, 0.1604, 0.8627], ["Hf", 0.9492, 0.2698, 0.9011], ["O", 0.8859, 0.5191, 0.8633], ["B", 0.7448, 0.2389, 0.948], ["O", 0.3103, 0.6504, 0.6676], ["O", 0.4949, 0.5107, 0.9623], ["Hf", 0.8422, 0.929, 0.8714], ["O", 0.6656, 0.8215, 0.9625], ["O", 0.6925, 0.2171, 0.7108], ["O", 0.0108, 0.5724, 0.7665], ["O", 0.6514, 0.7122, 0.8678], ["O", 0.2371, 0.3282, 0.8301], ["B", 0.7264, 0.238, 0.6802], ["B", 0.5143, 0.3954, 0.8963], ["O", 0.8388, 0.6536, 0.6679], ["Hf", 0.6186, 0.5719, 0.7817], ["O", 0.6371, 0.0276, 0.7799], ["B", 0.4217, 0.0963, 0.9481], ["O", 0.8121, 0.7656, 0.7838], ["O", 0.0711, 0.785, 0.8074], ["O", 0.4853, 0.6388, 0.9097], ["O", 0.3018, 0.0694, 0.8517], ["O", 0.9789, 0.6553, 0.7116], ["O", 0.1463, 0.341, 0.67], ["B", 0.8174, 0.1158, 0.8333], ["O", 0.8635, 0.8454, 0.9166], ["Hf", 0.1587, 0.6892, 0.9341], ["Hf", 0.7249, 0.5681, 0.859], ["O", 0.1691, 0.3456, 0.8962], ["O", 0.5, 0.3712, 0.8653], ["O", 0.1142, 0.4592, 0.7159]]}, "structure_after_r2scan": {"lattice_angstrom": [[9.228, 5.328, 0.0], [-9.228, 5.328, 0.0], [0.0, 0.0, 43.46]], "sites_fractional": [["Si", 0.9989, 0.507, 0.6289], ["Si", 0.1706, 0.8335, 0.632], ["Si", 0.0044, 0.0024, 0.6304], ["Si", 0.1641, 0.3347, 0.6317], ["Si", 0.3313, 0.6636, 0.6305], ["Si", 0.3377, 0.1731, 0.6307], ["Si", 0.4994, 0.4967, 0.6302], ["Si", 0.6736, 0.8383, 0.633], ["Si", 0.5005, 0.9983, 0.6325], ["Si", 0.6698, 0.3318, 0.6274], ["Si", 0.8338, 0.6658, 0.6298], ["Si", 0.8306, 0.1691, 0.6289], ["C", 0.168, 0.6682, 0.6152], ["C", 0.3351, 0.0028, 0.618], ["C", 0.1693, 0.1708, 0.6167], ["C", 0.3327, 0.4979, 0.6166], ["C", 0.5018, 0.8325, 0.618], ["C", 0.5039, 0.3345, 0.6149], ["C", 0.6668, 0.6677, 0.6178], ["C", 0.8367, 0.0041, 0.6163], ["C", 0.6636, 0.1627, 0.6146], ["C", 0.8327, 0.5011, 0.6143], ["C", 0.0022, 0.8336, 0.6168], ["C", 0.9994, 0.3374, 0.6169], ["Si", 0.1668, 0.6671, 0.5724], ["Si", 0.3337, 0.0004, 0.5735], ["Si", 0.1673, 0.1677, 0.573], ["Si", 0.3329, 0.4992, 0.573], ["Si", 0.5006, 0.8333, 0.5736], ["Si", 0.5006, 0.3333, 0.5721], ["Si", 0.6665, 0.667, 0.5733], ["Si", 0.8335, 0.0006, 0.5729], ["Si", 0.6652, 0.1649, 0.572], ["Si", 0.8333, 0.5004, 0.5717], ["Si", 0.0007, 0.8333, 0.5731], ["Si", 0.0003, 0.3342, 0.5728], ["C", 0.1667, 0.5, 0.5583], ["C", 0.3333, 0.8333, 0.5583], ["C", 0.1667, 1.0, 0.5583], ["C", 0.3333, 0.3333, 0.5583], ["C", 0.5, 0.6667, 0.5583], ["C", 0.5, 0.1667, 0.5583], ["C", 0.6667, 0.5, 0.5583], ["C", 0.8333, 0.8333, 0.5583], ["C", 0.6667, 1.0, 0.5583], ["C", 0.8333, 0.3333, 0.5583], ["C", 0.0, 0.6667, 0.5583], ["C", 0.0, 0.1667, 0.5583], ["Si", 0.1667, 0.5, 0.5147], ["Si", 0.3333, 0.8333, 0.5147], ["Si", 0.1667, 1.0, 0.5147], ["Si", 0.3333, 0.3333, 0.5147], ["Si", 0.5, 0.6667, 0.5147], ["Si", 0.5, 0.1667, 0.5147], ["Si", 0.6667, 0.5, 0.5147], ["Si", 0.8333, 0.8333, 0.5147], ["Si", 0.6667, 1.0, 0.5147], ["Si", 0.8333, 0.3333, 0.5147], ["Si", 0.0, 0.6667, 0.5147], ["Si", 0.0, 0.1667, 0.5147], ["C", 0.1667, 0.6667, 0.5002], ["C", 0.3333, 0.0, 0.5002], ["C", 0.1667, 0.1667, 0.5002], ["C", 0.3333, 0.5, 0.5002], ["C", 0.5, 0.8333, 0.5002], ["C", 0.5, 0.3333, 0.5002], ["C", 0.6667, 0.6667, 0.5002], ["C", 0.8333, 0.0, 0.5002], ["C", 0.6667, 0.1667, 0.5002], ["C", 0.8333, 0.5, 0.5002], ["C", 0.0, 0.8333, 0.5002], ["C", 0.0, 0.3333, 0.5002], ["Si", 0.1667, 0.6667, 0.4567], ["Si", 0.3333, 0.0, 0.4567], ["Si", 0.1667, 0.1667, 0.4567], ["Si", 0.3333, 0.5, 0.4567], ["Si", 0.5, 0.8333, 0.4567], ["Si", 0.5, 0.3333, 0.4567], ["Si", 0.6667, 0.6667, 0.4567], ["Si", 0.8333, 0.0, 0.4567], ["Si", 0.6667, 0.1667, 0.4567], ["Si", 0.8333, 0.5, 0.4567], ["Si", 0.0, 0.8333, 0.4567], ["Si", 0.0, 0.3333, 0.4567], ["C", 1.0, 0.5, 0.4424], ["C", 0.1667, 0.8333, 0.4424], ["C", 0.0, 0.0, 0.4424], ["C", 0.1667, 0.3333, 0.4424], ["C", 0.3333, 0.6667, 0.4424], ["C", 0.3333, 0.1667, 0.4424], ["C", 0.5, 0.5, 0.4424], ["C", 0.6667, 0.8333, 0.4424], ["C", 0.5, 1.0, 0.4424], ["C", 0.6667, 0.3333, 0.4424], ["C", 0.8333, 0.6667, 0.4424], ["C", 0.8333, 0.1667, 0.4424], ["Si", 1.0, 0.5, 0.3988], ["Si", 0.1667, 0.8333, 0.3988], ["Si", 0.0, 0.0, 0.3988], ["Si", 0.1667, 0.3333, 0.3988], ["Si", 0.3333, 0.6667, 0.3988], ["Si", 0.3333, 0.1667, 0.3988], ["Si", 0.5, 0.5, 0.3988], ["Si", 0.6667, 0.8333, 0.3988], ["Si", 0.5, 1.0, 0.3988], ["Si", 0.6667, 0.3333, 0.3988], ["Si", 0.8333, 0.6667, 0.3988], ["Si", 0.8333, 0.1667, 0.3988], ["C", 0.1667, 0.6667, 0.3843], ["C", 0.3333, 0.0, 0.3843], ["C", 0.1667, 0.1667, 0.3843], ["C", 0.3333, 0.5, 0.3843], ["C", 0.5, 0.8333, 0.3843], ["C", 0.5, 0.3333, 0.3843], ["C", 0.6667, 0.6667, 0.3843], ["C", 0.8333, 0.0, 0.3843], ["C", 0.6667, 0.1667, 0.3843], ["C", 0.8333, 0.5, 0.3843], ["C", 0.0, 0.8333, 0.3843], ["C", 0.0, 0.3333, 0.3843], ["H", 0.1667, 0.6667, 0.3597], ["H", 0.3333, 0.0, 0.3597], ["H", 0.1667, 0.1667, 0.3597], ["H", 0.3333, 0.5, 0.3597], ["H", 0.5, 0.8333, 0.3597], ["H", 0.5, 0.3333, 0.3597], ["H", 0.6667, 0.6667, 0.3597], ["H", 0.8333, 0.0, 0.3597], ["H", 0.6667, 0.1667, 0.3597], ["H", 0.8333, 0.5, 0.3597], ["H", 0.0, 0.8333, 0.3597], ["H", 0.0, 0.3333, 0.3597], ["Si", 0.0015, 0.5034, 0.9992], ["Si", 0.1648, 0.8324, 0.0008], ["Si", 0.997, 0.9968, 0.9994], ["Si", 0.164, 0.3304, 0.9999], ["Si", 0.327, 0.6595, 0.9984], ["Si", 0.3335, 0.163, 0.001], ["Si", 0.4982, 0.4997, 0.0004], ["Si", 0.6648, 0.8314, 0.9994], ["Si", 0.4952, 0.0006, 0.0004], ["Si", 0.6706, 0.3307, 0.0], ["Si", 0.8281, 0.6614, 0.0006], ["Si", 0.8319, 0.1691, 0.0015], ["C", 0.1672, 0.6668, 0.0148], ["C", 0.3305, 0.9977, 0.0158], ["C", 0.1653, 0.1636, 0.0135], ["C", 0.331, 0.4973, 0.0144], ["C", 0.496, 0.8312, 0.0121], ["C", 0.502, 0.3332, 0.0132], ["C", 0.6637, 0.6655, 0.0152], ["C", 0.8319, 0.0002, 0.0136], ["C", 0.6636, 0.1633, 0.0155], ["C", 0.833, 0.4979, 0.0145], ["C", 0.9966, 0.8309, 0.014], ["C", 0.0001, 0.3344, 0.0142], ["Si", 0.167, 0.6666, 0.0578], ["Si", 0.3328, 0.9992, 0.0585], ["Si", 0.1662, 0.1659, 0.0576], ["Si", 0.3328, 0.4999, 0.0578], ["Si", 0.4987, 0.8326, 0.0571], ["Si", 0.501, 0.3337, 0.0576], ["Si", 0.6659, 0.6663, 0.0581], ["Si", 0.8331, 0.9999, 0.0576], ["Si", 0.6659, 0.166, 0.0584], ["Si", 0.8333, 0.4994, 0.0578], ["Si", 0.9993, 0.8328, 0.0577], ["Si", 0.0004, 0.3341, 0.0577], ["C", 0.1667, 0.5, 0.0723], ["C", 0.3333, 0.8333, 0.0723], ["C", 0.1667, 1.0, 0.0723], ["C", 0.3333, 0.3333, 0.0723], ["C", 0.5, 0.6667, 0.0723], ["C", 0.5, 0.1667, 0.0723], ["C", 0.6667, 0.5, 0.0723], ["C", 0.8333, 0.8333, 0.0723], ["C", 0.6667, 1.0, 0.0723], ["C", 0.8333, 0.3333, 0.0723], ["C", 0.0, 0.6667, 0.0723], ["C", 0.0, 0.1667, 0.0723], ["Si", 0.1667, 0.5, 0.1159], ["Si", 0.3333, 0.8333, 0.1159], ["Si", 0.1667, 1.0, 0.1159], ["Si", 0.3333, 0.3333, 0.1159], ["Si", 0.5, 0.6667, 0.1159], ["Si", 0.5, 0.1667, 0.1159], ["Si", 0.6667, 0.5, 0.1159], ["Si", 0.8333, 0.8333, 0.1159], ["Si", 0.6667, 1.0, 0.1159], ["Si", 0.8333, 0.3333, 0.1159], ["Si", 0.0, 0.6667, 0.1159], ["Si", 0.0, 0.1667, 0.1159], ["C", 0.1667, 0.6667, 0.1304], ["C", 0.3333, 0.0, 0.1304], ["C", 0.1667, 0.1667, 0.1304], ["C", 0.3333, 0.5, 0.1304], ["C", 0.5, 0.8333, 0.1304], ["C", 0.5, 0.3333, 0.1304], ["C", 0.6667, 0.6667, 0.1304], ["C", 0.8333, 0.0, 0.1304], ["C", 0.6667, 0.1667, 0.1304], ["C", 0.8333, 0.5, 0.1304], ["C", 0.0, 0.8333, 0.1304], ["C", 0.0, 0.3333, 0.1304], ["Si", 0.1667, 0.6667, 0.1738], ["Si", 0.3333, 0.0, 0.1738], ["Si", 0.1667, 0.1667, 0.1738], ["Si", 0.3333, 0.5, 0.1738], ["Si", 0.5, 0.8333, 0.1738], ["Si", 0.5, 0.3333, 0.1738], ["Si", 0.6667, 0.6667, 0.1738], ["Si", 0.8333, 0.0, 0.1738], ["Si", 0.6667, 0.1667, 0.1738], ["Si", 0.8333, 0.5, 0.1738], ["Si", 0.0, 0.8333, 0.1738], ["Si", 0.0, 0.3333, 0.1738], ["C", 1.0, 0.5, 0.1882], ["C", 0.1667, 0.8333, 0.1882], ["C", 0.0, 0.0, 0.1882], ["C", 0.1667, 0.3333, 0.1882], ["C", 0.3333, 0.6667, 0.1882], ["C", 0.3333, 0.1667, 0.1882], ["C", 0.5, 0.5, 0.1882], ["C", 0.6667, 0.8333, 0.1882], ["C", 0.5, 1.0, 0.1882], ["C", 0.6667, 0.3333, 0.1882], ["C", 0.8333, 0.6667, 0.1882], ["C", 0.8333, 0.1667, 0.1882], ["Si", 1.0, 0.5, 0.2317], ["Si", 0.1667, 0.8333, 0.2317], ["Si", 0.0, 0.0, 0.2317], ["Si", 0.1667, 0.3333, 0.2317], ["Si", 0.3333, 0.6667, 0.2317], ["Si", 0.3333, 0.1667, 0.2317], ["Si", 0.5, 0.5, 0.2317], ["Si", 0.6667, 0.8333, 0.2317], ["Si", 0.5, 1.0, 0.2317], ["Si", 0.6667, 0.3333, 0.2317], ["Si", 0.8333, 0.6667, 0.2317], ["Si", 0.8333, 0.1667, 0.2317], ["C", 0.1667, 0.6667, 0.2463], ["C", 0.3333, 0.0, 0.2463], ["C", 0.1667, 0.1667, 0.2463], ["C", 0.3333, 0.5, 0.2463], ["C", 0.5, 0.8333, 0.2463], ["C", 0.5, 0.3333, 0.2463], ["C", 0.6667, 0.6667, 0.2463], ["C", 0.8333, 0.0, 0.2463], ["C", 0.6667, 0.1667, 0.2463], ["C", 0.8333, 0.5, 0.2463], ["C", 0.0, 0.8333, 0.2463], ["C", 0.0, 0.3333, 0.2463], ["H", 0.1667, 0.6667, 0.2709], ["H", 0.3333, 0.0, 0.2709], ["H", 0.1667, 0.1667, 0.2709], ["H", 0.3333, 0.5, 0.2709], ["H", 0.5, 0.8333, 0.2709], ["H", 0.5, 0.3333, 0.2709], ["H", 0.6667, 0.6667, 0.2709], ["H", 0.8333, 0.0, 0.2709], ["H", 0.6667, 0.1667, 0.2709], ["H", 0.8333, 0.5, 0.2709], ["H", 0.0, 0.8333, 0.2709], ["H", 0.0, 0.3333, 0.2709], ["B", 0.4316, 0.6643, 0.7857], ["O", 0.0107, 0.0074, 0.6674], ["O", 0.3009, 0.0789, 0.7824], ["O", 0.3593, 0.2058, 0.668], ["O", 0.8244, 0.1874, 0.9638], ["B", 0.0897, 0.3321, 0.6975], ["Hf", 0.5252, 0.9929, 0.9022], ["O", 0.6498, 0.4924, 0.9076], ["O", 0.224, 0.5349, 0.8362], ["O", 0.0433, 0.4927, 0.903], ["O", 0.6861, 0.3124, 0.962], ["O", 0.6779, 0.5102, 0.819], ["Hf", 0.1132, 0.8538, 0.8509], ["O", 0.0637, 0.7176, 0.8935], ["O", 0.3445, 0.7215, 0.7863], ["O", 0.4974, 0.3207, 0.7759], ["Hf", 0.9632, 0.7339, 0.7559], ["O", 0.8018, 0.9753, 0.8257], ["O", 0.3484, 0.8168, 0.9115], ["O", 0.4375, 0.0712, 0.7406], ["O", 0.9059, 0.8801, 0.7336], ["O", 0.3677, 0.7873, 0.7229], ["O", 0.688, 0.322, 0.665], ["O", 0.1696, 0.3319, 0.9623], ["O", 0.5236, 0.0516, 0.8595], ["B", 0.448, 0.3378, 0.682], ["O", 0.1787, 0.8837, 0.7473], ["O", 0.741, 0.2107, 0.9168], ["O", 0.9321, 0.0783, 0.916], ["O", 0.7377, 0.5283, 0.7497], ["O", 0.8127, 0.1808, 0.6672], ["B", 0.3091, 0.6711, 0.8507], ["Hf", 0.8716, 0.9816, 0.6997], ["Hf", 0.6183, 0.3143, 0.7397], ["O", 0.5679, 0.727, 0.7734], ["B", 0.4288, 0.1936, 0.7927], ["O", 0.3955, 0.5283, 0.7985], ["Hf", 0.3177, 0.458, 0.9321], ["O", 0.9329, 0.1349, 0.7705], ["O", 0.4381, 0.1123, 0.9174], ["B", 0.9956, 0.5711, 0.886], ["O", 0.5126, 0.0018, 0.6703], ["B", 0.729, 0.1584, 0.7879], ["O", 0.4417, 0.7184, 0.8611], ["O", 0.3467, 0.1521, 0.9636], ["B", 0.5469, 0.7316, 0.8832], ["O", 0.8054, 0.6467, 0.9636], ["O", 0.9978, 0.2078, 0.7136], ["B", 0.2504, 0.4369, 0.8141], ["B", 0.3006, 0.006, 0.7559], ["B", 0.4463, 0.0955, 0.8429], ["O", 0.486, 0.0237, 0.9623], ["B", 0.9324, 0.972, 0.9336], ["O", 0.7745, 0.2764, 0.7675], ["Hf", 0.2599, 0.2316, 0.8679], ["O", 0.7946, 0.1995, 0.8168], ["O", 0.5012, 0.1787, 0.8169], ["O", 0.0135, 0.5226, 0.9622], ["O", 0.0746, 0.0309, 0.8673], ["B", 0.9297, 0.6119, 0.6821], ["O", 0.49, 0.4683, 0.6676], ["Hf", 0.5327, 0.9737, 0.7154], ["Hf", 0.6779, 0.6742, 0.9354], ["Hf", 0.1465, 0.6285, 0.8022], ["O", 0.238, 0.7486, 0.8469], ["Hf", 0.776, 0.9297, 0.7714], ["O", 0.8984, 0.7712, 0.8546], ["O", 0.3053, 0.6341, 0.9601], ["O", 0.3857, 0.3286, 0.9118], ["O", 0.1789, 0.8173, 0.6691], ["O", 0.704, 0.8586, 0.6698], ["Hf", 0.991, 0.3313, 0.7562], ["O", 0.4964, 0.3408, 0.7108], ["O", 0.9868, 0.5305, 0.6673], ["O", 0.1715, 0.8343, 0.9632], ["O", 0.7022, 0.9526, 0.7277], ["O", 0.992, 0.9935, 0.9617], ["O", 0.6439, 0.8886, 0.8929], ["O", 0.1371, 0.4162, 0.7907], ["Hf", 0.1952, 0.6765, 0.6986], ["O", 0.8783, 0.1527, 0.863], ["Hf", 0.9523, 0.2641, 0.9012], ["O", 0.8907, 0.5095, 0.8646], ["B", 0.7466, 0.2395, 0.9482], ["O", 0.3088, 0.646, 0.6673], ["O", 0.4937, 0.5094, 0.9621], ["Hf", 0.8456, 0.9216, 0.8718], ["O", 0.6669, 0.8211, 0.9621], ["O", 0.6983, 0.2138, 0.7106], ["O", 0.0164, 0.5607, 0.7659], ["O", 0.6586, 0.7052, 0.87], ["O", 0.2433, 0.3186, 0.8302], ["B", 0.7302, 0.2359, 0.6799], ["B", 0.5166, 0.3864, 0.8971], ["O", 0.8424, 0.6516, 0.6678], ["Hf", 0.6233, 0.5639, 0.7823], ["O", 0.6414, 0.0202, 0.7799], ["B", 0.4198, 0.0979, 0.9478], ["O", 0.8164, 0.7573, 0.7839], ["O", 0.0734, 0.7737, 0.8071], ["O", 0.4828, 0.6345, 0.9098], ["O", 0.3062, 0.0598, 0.8517], ["O", 0.979, 0.648, 0.7114], ["O", 0.1481, 0.3354, 0.6696], ["B", 0.8205, 0.1084, 0.8334], ["O", 0.8689, 0.8421, 0.9172], ["Hf", 0.1661, 0.6916, 0.9347], ["Hf", 0.7301, 0.5596, 0.8605], ["O", 0.1683, 0.3337, 0.8956], ["O", 0.5045, 0.3556, 0.8663], ["O", 0.1169, 0.4536, 0.7152]]}, "definitions": "The barrier for holes is the channel's valence edge less the insulator's, and that for electrons is the insulator's conduction edge less the channel's. By our own rule, the glass's valence edge passes over one filled level for every 20 anions, which in oxides usually puts it 0.2 to 0.7 eV under the highest, and with nitrogen can put it further. Its conduction edge passes over up to as many empty levels that are spread over fewer than ten atoms.", "run_times": ["r²SCAN and HSE06 on the channel's crystal (8 atoms): 8 s on 16 vCPUs (Intel Xeon).", "melt, quench and vibrations of the glass with PET-MAD, 6 runs (110 atoms): 899 to 1,088 s each on 4 vCPUs (Intel Xeon).", "r²SCAN relaxation of the glass in the DFT code, 6 runs (110 atoms): 247 to 1,365 s each on 16 vCPUs (AMD EPYC, Intel Xeon).", "levels of the glass in the DFT code, once with HSE06 and twice with dielectric-dependent PBE0, 6 runs (110 atoms): 320 to 625 s each on 16 vCPUs (AMD EPYC, Intel Xeon).", "melt and quench of the insulator on the channel with PET-MAD, 10 runs (279 atoms): 681 to 1,818 s each on 16 vCPUs (AMD EPYC, Intel Xeon).", "r²SCAN relaxation of the stack in the DFT code, 10 runs (375 atoms): 219 to 516 s each on 16 vCPUs (AMD EPYC)."]}